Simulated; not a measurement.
{"formula": "Bi2SeS2", "space_group": "R-3m", "property": "phonon spectrum", "method": {"name": "harmonic phonons by finite displacements in r²SCAN+rVV10", "program": "The DFT code for the forces and phonopy 4.13 for the interpolation, with our own scripts for the force constants and sums", "known_error": "In our tests of r²SCAN on insulators without moments, the highest optical frequency at Γ, without any longitudinal shift, was typically 1.3% from the measured one (91 crystals) and the entropy at 298 K 1.2% (62), with nine in ten within about 6 and 4%, but one soft polar mode was 30% too low."}, "notes": ["The force constants are from frozen waves at 8 distinct wavevectors, on a superlattice that is at least 16 Å across.", "The LO–TO splitting is from Born charges and ε∞ found by perturbation theory with r²SCAN.", "The sums over the modes are given whether or not the crystal survives to each temperature, and leave out anharmonicity and thermal expansion.", "An instability between the calculated wavevectors could be missed, as could a weak one to a uniform strain.", "The Debye temperature is that of a Debye spectrum with the same mean frequency, and can lie far from the usual one, which rests on the sound waves.", "The dispersion's lines are in the reciprocal axes of the conventional cell, and run from Γ up to the wave that doubles the primitive cell. A point with * is interpolated, which is least sure for the lowest branches, and can make a real mode imaginary. At ζ = 0 the longitudinal modes have their shift for that direction.", "Wavevectors q are in the reciprocal axes of the conventional cell.", "The vibrations are calculated without spin–orbit coupling, which can shift them with such heavy atoms.", "The remaining notes are on the crystal's structure and ground state.", "The ground state's two gaps alone don't show whether spin–orbit coupling has inverted the bands.", "Without spin–orbit coupling, the gap in r²SCAN+rVV10 of a compound of Pb, Bi or Po can be far wider than the real one, as it is in PbTe and Bi₂Te₃.", "With spin–orbit coupling a gap in r²SCAN+rVV10 is usually too narrow, unless the bands are inverted, so it needn't be nearer the real one than the gap without."], "structure": {"cell": {"a": 4.065, "c": 28.455}, "sites": [["Bi", "6c", 0, 0, 0.4027], ["Se", "3a", 0, 0, 0], ["S", "6c", 0, 0, 0.2147]], "relaxed_in": "r²SCAN+rVV10", "starting_structure": "a calculated one from the Alexandria database"}, "values": {"has_imaginary_modes": false, "highest_frequency_cm-1": 259, "optical_frequencies_at_gamma_cm-1": [42, 42, 80, 80, 83, 159, 186, 186, 208, 208, 239, 259], "frequencies_at_zone_boundary_cm-1": {"q = (0, 0, 3/2)": [17, 17, 27, 41, 41, 77, 89, 89, 174, 197, 197, 198, 198, 252, 255], "q = (0, 1/2, 1)": [42, 49, 59, 60, 80, 97, 104, 105, 134, 170, 190, 199, 213, 234, 235], "q = (1/2, 0, 1/2)": [42, 48, 59, 60, 79, 90, 105, 107, 132, 178, 186, 201, 211, 225, 242]}, "dispersion_cm-1": {"(ζ, 0, 0)": {"ζ = 0": [0, 0, 0, 42, 42, 80, 83, 137, 159, 186, 208, 208, 239, 255, 259], "ζ = 3/8*": [47, 48, 54, 54, 79, 93, 96, 110, 117, 175, 190, 201, 218, 233, 239], "ζ = 3/4": [38, 41, 48, 53, 73, 81, 92, 96, 126, 182, 193, 216, 224, 237, 249], "ζ = 9/8*": [24, 26, 42, 43, 56, 77, 90, 118, 135, 191, 197, 215, 230, 247, 254], "ζ = 3/2": [42, 49, 59, 60, 80, 97, 104, 105, 134, 170, 190, 199, 213, 234, 235]}, "(ζ, ζ, 0)": {"ζ = 0": [0, 0, 0, 42, 42, 80, 83, 137, 159, 186, 208, 208, 239, 255, 259], "ζ = 1/6*": [41, 47, 48, 63, 71, 84, 89, 111, 112, 185, 187, 214, 229, 230, 239], "ζ = 1/4": [48, 50, 64, 74, 76, 91, 97, 103, 123, 182, 193, 210, 219, 221, 227], "ζ = 1/3*": [49, 52, 60, 84, 84, 96, 104, 109, 111, 183, 199, 211, 218, 220, 220], "ζ = 1/2": [42, 49, 59, 60, 80, 97, 104, 105, 134, 170, 190, 199, 213, 234, 235]}, "(0, 0, ζ)": {"ζ = 0": [0, 0, 0, 42, 42, 80, 80, 83, 173, 186, 186, 208, 208, 247, 259], "ζ = 3/8*": [6, 6, 10, 42, 42, 82, 82, 82, 174, 187, 187, 208, 208, 248, 259], "ζ = 3/4*": [12, 12, 18, 42, 42, 80, 85, 85, 174, 189, 189, 205, 205, 249, 258], "ζ = 9/8*": [16, 16, 25, 41, 41, 78, 88, 88, 174, 193, 193, 202, 202, 251, 256], "ζ = 3/2": [17, 17, 27, 41, 41, 77, 89, 89, 174, 197, 197, 198, 198, 252, 255]}}, "density_of_states": {"bin_width_cm-1": 20, "percent_of_modes": [0, 3, 19, 10, 13, 11, 3, 0, 2, 12, 11, 12, 4]}, "mean_frequency_cm-1": 131, "mean_frequency_by_element_cm-1": {"Bi": 74, "Se": 116, "S": 196}, "debye_temperature_of_the_mean_frequency_K": 251, "widest_gap_cm-1": 0, "zero_point_energy_meV_per_atom": 24.4, "vibrational_free_energy_meV_per_atom": {"50 K": 23, "100 K": 16, "200 K": -10, "298 K": -47, "600 K": -206, "1000 K": -476}, "vibrational_entropy_J_per_K_mol_atoms": {"50 K": 7.3, "100 K": 17.5, "200 K": 31.9, "298 K": 41.3, "600 K": 58.3, "1000 K": 71.0}, "isochoric_heat_capacity_J_per_K_mol_atoms": {"50 K": 11.0, "100 K": 18.3, "200 K": 22.8, "298 K": 23.9, "600 K": 24.7, "1000 K": 24.8}, "isochoric_specific_heat_at_298_K_J_per_g_K": 0.213, "mean_on_site_force_constant_N_per_m": {"Bi": 92, "Se": 70, "S": 77}, "rms_displacement_along_one_axis_at_298_K_Å": {"Bi": 0.109, "Se": 0.104, "S": 0.11}, "rms_displacement_along_one_axis_at_0_K_Å": {"Bi": 0.037, "Se": 0.046, "S": 0.056}, "rms_displacement_by_axis_at_298_K_Å": {"Bi": {"c": 0.121, "perpendicular to c": 0.103}, "Se": {"c": 0.109, "perpendicular to c": 0.102}, "S": {"c": 0.111, "perpendicular to c": 0.109}}}, "ground_state": {"method": "r²SCAN+rVV10", "program": "dft", "energy_above_hull_meV_per_atom": 42, "magnetic_order": "none"}, "notes_on_the_results": {"notes": ["The optical frequencies at Γ are without the shift of the longitudinal modes, which takes none above the highest.", "The zone's boundary is listed only where a wave doubles the cell. The softest mode there has 82% of its kinetic energy on Bi, and moves the atoms mostly perpendicular to c. Bi moves furthest.", "The spectrum has no gap wider than 6 cm⁻¹."]}, "run_times": {"this_property": ["r²SCAN+rVV10 single point, 7 runs (5 atoms, 256 k-points): 10 to 26 s each on 4 vCPUs (AMD EPYC), summing to 2.6 min.", "r²SCAN+rVV10 single point, 33 runs: from 12 s (10 atoms, 128 k-points) to 44 s (20 atoms, 64 k-points) on 16 vCPUs (AMD EPYC), summing to 13 min.", "r²SCAN DFPT permittivity and Born charges with their ground state (5 atoms, 200 k-points, 675-point k-mesh for the density and further k-points of its own for the field's response): 2.4 min on 4 vCPUs (Intel Xeon Platinum 8259CL).", "phonopy, phonon spectrum and thermal properties from given force constants (5 atoms): 2 s on 4 vCPUs (Intel Xeon).", "phonopy, phonon density of states from given force constants (5 atoms): 2 s on 4 vCPUs (Intel Xeon).", "phonopy, phonon dispersion from given force constants (5 atoms): 1 s on 4 vCPUs (Intel Xeon).", "Together these used 3.7 vCPU-hours."]}}